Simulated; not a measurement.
{"material": "amorphous La₀.₉Sc₀.₁O₁.₀₉N₀.₂₇ on 4H-SiC", "family": "amorphous insulators on GaN and silicon carbide", "design": {"channel": "4H-SiC", "host": "La", "guest": "Sc", "share": 0.1, "nitrogen": 0.2}, "what": "one cell of amorphous La₀.₉Sc₀.₁O₁.₀₉N₀.₂₇", "formula": "La35Sc4N11O42", "method": "Quenched from the melt with the learned potential PET-MAD, which also gave the vibrations, and relaxed with its cell in r²SCAN (our DFT code). The gap with vibrations is from one snapshot, so its difference from the gap at rest is noisy. A gap is at Γ. It passes over one filled level for every 20 anions, and up to as many empty ones that are spread over fewer than ten atoms. The optical permittivity is from r²SCAN in VASP.", "check_against_measurements": {"summary": "Barriers for holes were compared with 18 photoemission values from three groups, mostly of simple oxides on GaN. A change of insulator within one group's values was 0.63 eV off, against 1.03 eV for predicting no change, but among the metal oxides alone it was hardly better than predicting no change. Barriers for electrons failed the same check (1.6 eV off, no better than no change), and oxynitrides, the interface's own dipole and the other properties are unchecked.", "properties": {"barrier for holes": {"bar": "missed, with an error in a change of 0.63 eV, where 0.5 was allowed and predicting no change gives 1.03", "least_change_taken_as_resolved": "0.65 eV"}}, "failed": {"barrier for electrons": "an error in a change of 1.63 eV, against a bar of 0.50 and 1.60 for predicting no change"}}, "known_limit": "Against 12 measured cases on GaN and SiC, ten of this method's conduction edges were within about 0.8 eV, as often high as low. MgO's was about 3 eV too low, and that of an oxide of Al and Ti 1.5 eV too high. So a change in the barrier for electrons between insulators was no better than predicting none.", "caveats": ["By our own rule, a cell is partly crystallised if its cations' strongest Bragg peak is over half a perfect crystal's. Glassy ones have 0.15 to 0.4 of it, and some lie between.", "The hybrid's gaps of these glasses can miss those of real films by about 2 eV either way. Silica's is 9.9 eV against a measured 8.9 (Afanas'ev and Stesmans, 2000), and MgO's barriers on GaN are 2.3 eV for holes and 0.1 for electrons, against a measured 1.2 and 2.8 (Supardan and colleagues, 2019)."], "quench_ps": 13.8, "partly_crystallised": false, "density_g_cm3": 5.625, "optical_permittivity_zz": 4.565, "gap_ev": {"r2scan": 2.144, "hse06": 2.901, "dielectric_dependent_pbe0": 3.409, "dielectric_dependent_pbe0_with_vibrations": 3.353}, "cations": {"La": {"anions_around": 5.657, "median_bond_angstrom": 2.448}, "Sc": {"anions_around": 4.25, "median_bond_angstrom": 2.043}}, "largest_force_left_ev_angstrom": 0.046, "structure_from_learned_potential": {"lattice_angstrom": [[11.908, 0.0, 0.0], [0.0, 11.908, 0.0], [0.0, 0.0, 11.908]], "sites_fractional": [["O", 0.7399, 0.9576, 0.6224], ["Sc", 0.4054, 0.8523, 0.4269], ["Sc", 0.8867, 0.6135, 0.5946], ["La", 0.5006, 0.5851, 0.4465], ["O", 0.6146, 0.154, 0.5038], ["La", 0.4703, 0.3063, 0.5125], ["La", 0.9559, 0.9298, 0.6574], ["La", 0.3473, 0.6332, 0.1994], ["N", 0.8298, 0.5831, 0.4363], ["O", 0.437, 0.4955, 0.6034], ["O", 0.1167, 0.5614, 0.9118], ["N", 0.827, 0.4627, 0.6727], ["O", 0.9275, 0.8026, 0.5045], ["La", 0.6622, 0.5909, 0.9868], ["La", 0.9254, 0.8588, 0.9763], ["O", 0.9659, 0.7838, 0.1606], ["O", 0.293, 0.6208, 0.7802], ["O", 0.4826, 0.533, 0.0715], ["N", 0.9362, 0.0672, 0.0806], ["La", 0.1416, 0.7221, 0.4782], ["La", 0.7382, 0.8099, 0.4722], ["O", 0.7296, 0.787, 0.2743], ["O", 0.227, 0.0391, 0.1618], ["La", 0.288, 0.9694, 0.9651], ["O", 0.8802, 0.5257, 0.994], ["N", 0.3389, 0.3612, 0.8333], ["O", 0.1306, 0.8408, 0.6346], ["La", 0.3202, 0.5124, 0.9453], ["O", 0.1268, 0.8587, 0.9759], ["O", 0.6472, 0.4322, 0.8674], ["La", 0.4215, 0.7377, 0.7064], ["O", 0.1793, 0.1542, 0.9512], ["O", 0.7333, 0.695, 0.6328], ["O", 0.3967, 0.4867, 0.3264], ["O", 0.3404, 0.7079, 0.5146], ["La", 0.2595, 0.9871, 0.643], ["La", 0.0026, 0.139, 0.8632], ["O", 0.9297, 0.7812, 0.7901], ["O", 0.4723, 0.8963, 0.582], ["O", 0.4832, 0.9665, 0.316], ["La", 0.8015, 0.3839, 0.4284], ["La", 0.17, 0.4159, 0.313], ["N", 0.5787, 0.6771, 0.8151], ["O", 0.7332, 0.2852, 0.2717], ["La", 0.6288, 0.5207, 0.6983], ["La", 0.3071, 0.1019, 0.3411], ["La", 0.9664, 0.4628, 0.8226], ["O", 0.6105, 0.4219, 0.4332], ["O", 0.3671, 0.1038, 0.7977], ["La", 0.0931, 0.1768, 0.1419], ["La", 0.1333, 0.7335, 0.8031], ["La", 0.8477, 0.6291, 0.2556], ["O", 0.3569, 0.1406, 0.5444], ["La", 0.5624, 0.8475, 0.1759], ["La", 0.0723, 0.2317, 0.5505], ["La", 0.056, 0.5759, 0.0975], ["O", 0.246, 0.9066, 0.4045], ["N", 0.0979, 0.0819, 0.6904], ["La", 0.5513, 0.3901, 0.2123], ["O", 0.7712, 0.0051, 0.3853], ["La", 0.1595, 0.8524, 0.1958], ["La", 0.5279, 0.0707, 0.6661], ["Sc", 0.2443, 0.2245, 0.8107], ["La", 0.7655, 0.2759, 0.7252], ["La", 0.8305, 0.3628, 0.1044], ["La", 0.8555, 0.9483, 0.2268], ["La", 0.7155, 0.8158, 0.7883], ["O", 0.3482, 0.8191, 0.1067], ["N", 0.1461, 0.216, 0.3315], ["O", 0.4808, 0.7353, 0.324], ["La", 0.5196, 0.2825, 0.883], ["O", 0.5719, 0.2959, 0.6848], ["N", 0.6821, 0.998, 0.1449], ["La", 0.2377, 0.4715, 0.6651], ["N", 0.1652, 0.6717, 0.2766], ["N", 0.8736, 0.2175, 0.5618], ["O", 0.2299, 0.482, 0.1199], ["O", 0.8677, 0.0014, 0.8444], ["La", 0.7385, 0.1053, 0.9941], ["O", 0.6331, 0.1201, 0.8266], ["O", 0.6131, 0.2577, 0.0626], ["O", 0.1644, 0.4053, 0.5033], ["O", 0.3044, 0.864, 0.8005], ["Sc", 0.766, 0.0917, 0.5218], ["O", 0.1085, 0.3216, 0.743], ["O", 0.7411, 0.7791, 0.9799], ["La", 0.616, 0.1214, 0.2917], ["O", 0.4573, 0.2382, 0.3156], ["O", 0.8747, 0.2841, 0.8971], ["N", 0.9769, 0.4342, 0.2144], ["O", 0.0625, 0.6, 0.6475], ["O", 0.7105, 0.5097, 0.1734]]}, "structure_after_r2scan": {"lattice_angstrom": [[11.892, -0.613, -0.208], [-0.613, 12.277, 0.233], [-0.208, 0.233, 11.903]], "sites_fractional": [["O", 0.7602, 0.9573, 0.6065], ["Sc", 0.4002, 0.8484, 0.4361], ["Sc", 0.8184, 0.6224, 0.6034], ["La", 0.4932, 0.5927, 0.4715], ["O", 0.6354, 0.1767, 0.5558], ["La", 0.4841, 0.3026, 0.5193], ["La", 0.9497, 0.8831, 0.5883], ["La", 0.3508, 0.6474, 0.2107], ["N", 0.9005, 0.5879, 0.4611], ["O", 0.4225, 0.463, 0.6065], ["O", 0.1102, 0.5548, 0.9206], ["N", 0.7794, 0.4729, 0.6837], ["O", 0.8707, 0.8415, 0.4191], ["La", 0.6714, 0.6119, 0.0042], ["La", 0.9498, 0.8822, 0.9912], ["O", 0.9663, 0.8008, 0.1803], ["O", 0.304, 0.6085, 0.7868], ["O", 0.4874, 0.5691, 0.0957], ["N", 0.9469, 0.0568, 0.0915], ["La", 0.1049, 0.6301, 0.4823], ["La", 0.6688, 0.8591, 0.454], ["O", 0.7041, 0.7978, 0.2655], ["O", 0.2341, 0.0373, 0.1477], ["La", 0.2794, 0.951, 0.9615], ["O", 0.8737, 0.5313, 0.9921], ["N", 0.3418, 0.3321, 0.9121], ["O", 0.1162, 0.796, 0.6018], ["La", 0.3313, 0.5075, 0.9623], ["O", 0.1239, 0.823, 0.9594], ["O", 0.6135, 0.4414, 0.9171], ["La", 0.4285, 0.7465, 0.7158], ["O", 0.1516, 0.1066, 0.9115], ["O", 0.6677, 0.6899, 0.5644], ["O", 0.4005, 0.4941, 0.3285], ["O", 0.3516, 0.7061, 0.534], ["La", 0.239, 0.9624, 0.6092], ["La", 0.9967, 0.1324, 0.7783], ["O", 0.885, 0.7349, 0.7184], ["O", 0.4878, 0.9011, 0.5794], ["O", 0.5009, 0.9695, 0.3253], ["La", 0.819, 0.4009, 0.4453], ["La", 0.178, 0.4081, 0.2956], ["N", 0.5861, 0.6822, 0.8208], ["O", 0.7347, 0.3124, 0.2938], ["La", 0.5892, 0.5044, 0.7372], ["La", 0.3213, 0.1081, 0.3307], ["La", 0.9457, 0.4725, 0.8295], ["O", 0.6155, 0.4444, 0.4383], ["O", 0.3853, 0.1024, 0.8316], ["La", 0.1099, 0.1649, 0.1089], ["La", 0.1391, 0.7099, 0.7918], ["La", 0.8435, 0.6762, 0.292], ["O", 0.3634, 0.1321, 0.5448], ["La", 0.5485, 0.8646, 0.174], ["La", 0.0848, 0.2194, 0.5139], ["La", 0.0558, 0.59, 0.1018], ["O", 0.2589, 0.9239, 0.406], ["N", 0.075, 0.0445, 0.617], ["La", 0.5551, 0.4261, 0.2446], ["O", 0.7594, 0.052, 0.3765], ["La", 0.1634, 0.8532, 0.2303], ["La", 0.5117, 0.0714, 0.6851], ["Sc", 0.2657, 0.2077, 0.8273], ["La", 0.7491, 0.2774, 0.7148], ["La", 0.822, 0.3838, 0.1252], ["La", 0.8499, 0.9579, 0.2438], ["La", 0.7327, 0.8232, 0.7828], ["O", 0.3405, 0.8308, 0.1162], ["N", 0.1629, 0.2102, 0.3186], ["O", 0.4834, 0.7472, 0.3462], ["La", 0.5282, 0.2631, 0.9188], ["O", 0.5492, 0.2993, 0.7166], ["N", 0.684, 0.005, 0.1355], ["La", 0.2344, 0.454, 0.6718], ["N", 0.1705, 0.6743, 0.2873], ["N", 0.8904, 0.2349, 0.5725], ["O", 0.2314, 0.506, 0.1249], ["O", 0.8742, 0.9869, 0.841], ["La", 0.7698, 0.1031, 0.9846], ["O", 0.6451, 0.1216, 0.8254], ["O", 0.6627, 0.2374, 0.0713], ["O", 0.154, 0.4319, 0.4901], ["O", 0.3003, 0.8637, 0.7832], ["Sc", 0.7755, 0.1072, 0.5277], ["O", 0.1614, 0.2708, 0.7071], ["O", 0.7764, 0.7832, 0.9671], ["La", 0.6284, 0.1427, 0.259], ["O", 0.4742, 0.2468, 0.3141], ["O", 0.8914, 0.2741, 0.8646], ["N", 0.9933, 0.44, 0.215], ["O", 0.0772, 0.5572, 0.681], ["O", 0.727, 0.5326, 0.1939]]}, "run_times": ["r²SCAN and HSE06 on the channel's crystal in our DFT code (8 atoms): 8 s on 16 vCPUs (Intel Xeon).", "melt, quench and vibrations of the glass with PET-MAD, 6 runs (92 atoms): 1,493 to 1,580 s each on 4 vCPUs (AMD EPYC).", "r²SCAN relaxation of the glass in our DFT code, 6 runs (92 atoms): 249 to 747 s each on 16 vCPUs (AMD EPYC, Intel Xeon).", "levels of the glass in our DFT code, once with HSE06 and twice with dielectric-dependent PBE0, 6 runs (92 atoms): 270 to 1,005 s each on 16 vCPUs (AMD EPYC, Intel Xeon).", "melt and quench of the insulator on the channel with PET-MAD, 10 runs (271 atoms): 1,049 to 1,823 s each on 16 vCPUs (AMD EPYC).", "r²SCAN relaxation of the stack in our DFT code, 10 runs (367 atoms): 243 to 1,131 s each on 16 vCPUs (AMD EPYC, Intel Xeon)."]}